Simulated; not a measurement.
{"formula": "NaInI2", "space_group": "R3m", "property": "relaxed structure and formation energy", "method": {"name": "r²SCAN+rVV10", "program": "our DFT code"}, "notes": ["A learned potential took the relaxation's first steps, and DFT finished it. No distortion of lower symmetry was looked for, except any that an order of spins or orbitals brings, so the crystal may be unstable against one.", "The values with spin–orbit coupling rest on a further run, with no atom moved. All the others leave it out. In our tests on six compounds, our DFT code and VASP differed by 0.01 eV per atom on average in the coupling's effect on the formation energy.", "The hull is built from a list of measured and predicted phases of these elements, in the same method. Most of those were relaxed by a learned potential and then loosely by DFT, which in a few left the potential's cell as it was.", "A label such as I1 counts that element's sites, in the structure's order.", "The formation energy is relative to bcc Na, fcc In and solid I₂.", "The gap of a halide in r²SCAN+rVV10 is typically 25 to 35% too narrow, by our tests.", "With spin–orbit coupling a gap in r²SCAN+rVV10 is usually too narrow, so it needn't be nearer the real one than the gap without."], "caution": "Some of these results are doubtful; see the notes after them.", "values": {"formation_energy_eV_per_atom": -0.94, "energy_above_hull_meV_per_atom": 57, "cohesive_energy_eV_per_atom": 2.61, "band_gap_eV": 2.24, "gap_is_direct": false, "least_direct_gap_eV": 2.89, "density_g_per_cm3": 4.42, "volume_Å3_per_atom": 36.75, "magnetic_order": "none", "formation_energy_with_spin_orbit_eV_per_atom": -0.924, "band_gap_with_spin_orbit_eV": 2.1, "least_direct_gap_with_spin_orbit_eV": 2.77, "dimensions_of_bonding": 3, "is_polar": true, "nearest_neighbours_Å": {"Na–I": 3.19, "In–I": 3.47}, "neighbours": {"Na": "6 I (3 at 3.19 and 3 at 3.20 Å) [NaI₆ octahedron]", "In": "6 I (3 at 3.47 and 3 at 3.49 Å) [InI₆ trigonal prism]", "I1": "3 Na at 3.20 Å and 3 In at 3.49 Å", "I2": "3 Na at 3.19 Å and 3 In at 3.47 Å"}, "lowest_mixture_of_other_formulas": [{"formula": "InI", "space_group": "Cmcm", "share_of_atoms": 0.5, "formation_energy_eV_per_atom": -0.522, "structure_is_from": "the Materials Project"}, {"formula": "NaI", "space_group": "Fm-3m", "share_of_atoms": 0.5, "formation_energy_eV_per_atom": -1.472, "structure_is_from": "the Materials Project"}], "energy_above_that_mixture_meV_per_atom": 57}, "structure": {"cell": {"a": 4.537, "c": 24.735}, "sites": [["Na", "3a", 0, 0, 0], ["In", "3a", 0, 0, 0.1676], ["I", "3a", 0, 0, 0.4079], ["I", "3a", 0, 0, 0.5929]], "relaxed_in": "r²SCAN+rVV10", "before_relaxation": {"source": "a calculated one from the Alexandria database", "space_group": "R3m", "cell": {"a": 4.671, "c": 24.799}, "sites": [["Na", "3a", 0, 0, 0], ["In", "3a", 0, 0, 0.1677], ["I", "3a", 0, 0, 0.4085], ["I", "3a", 0, 0, 0.5926]]}}, "notes_on_the_results": {"notes": ["Through its 6 I, Na shares a face with 1 In, edges with 6 Na and 3 In, and corners with 9 In. Through its 6 I, In shares a face with 1 Na, edges with 3 Na and 6 In, and corners with 9 Na.", "Another structure of this formula, one from Alexandria in space group R-3m, lies 12 meV per atom below the crystal. That structure has a formation energy of −0.953 eV per atom and 37.0 Å³ per atom, and is listed with 4 atoms in its primitive cell. On its own mesh of k-points, that structure's gap is 2.3 eV in r²SCAN+rVV10.", "No moments survive from a start with parallel spins.", "The band gap is indirect, from the zone-boundary point k = (0, 0, 1.5) to the zone-boundary point k = (0.5, 0, 0.5). The least direct gap lies at the zone-boundary point k = (0, 0, 1.5). Here k is in the reciprocal axes of the conventional cell."], "on_the_method": {"known_error": "On compounds with a large volume per atom in our tests, it missed measured formation enthalpies by 0.06 eV per atom and volumes by 1.7% on average. Its competing phases and elements may have used any of our builds. Put on one zero, their energies agreed within 0.13 meV per atom in nine of ten, but about one magnetic run in fifty ended in another state."}}, "run_times": {"relaxation_and_ground_state": ["The learned potential PET-MAD, first guess at the structure, which DFT may not use (4 atoms): 10 s on 4 vCPUs (AMD EPYC).", "Our DFT code, r²SCAN+rVV10 single point, 2 runs (4 atoms): 6 s (49 k-points) and 10 s (64 k-points, spin-polarised) on 4 vCPUs (Intel Xeon).", "Our DFT code, r²SCAN+rVV10 relaxation, 2 runs (4 atoms): 17 s (64 k-points, 6 steps) and 18 s (256 k-points, 2 steps) on 4 vCPUs (Intel Xeon).", "Our DFT code, r²SCAN+rVV10 single point with band energies, 3 runs (4 atoms, 64 k-points): from 5 s (bands at 20 k-points) to 13 s (bands at 48 k-points) on 4 vCPUs (Intel Xeon), summing to 25 s.", "Our DFT code, r²SCAN+rVV10+SOC single point with band energies (4 atoms, 49 k-points, bands at 10 k-points): 12 s on 4 vCPUs (Intel Xeon).", "Our DFT code, r²SCAN+rVV10+SOC single point with band energies (4 atoms, 49 k-points, with a search for the band edges over many further k-points): 8 s on 16 vCPUs (Intel Xeon).", "Together these used 8.7 vCPU-minutes."]}}